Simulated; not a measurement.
{"formula": "Ti2RuCu", "space_group": "P4/mmm", "property": "electric field gradients and quadrupole couplings", "method": {"name": "r²SCAN", "program": "dft", "known_error": "In our tests on 74 crystals, 83 quadrupole couplings of various elements lay typically 10% from the measured ones, and within 25% four times in five, though small ones can be far off."}, "notes": ["The gradients are for atoms at rest. Vzz is the tensor's principal value of largest size. A coupling is the size of eQVzz/h, for the isotope's tabulated quadrupole moment Q (Stone, IAEA, INDC(NDS)-0833, 2021)."], "caution": "Some of these results are doubtful; see the notes after them.", "values": {"sites": {"Ti": {"Vzz_1e21_V_per_m2": 2.24, "asymmetry": 0.44, "isotope": "49Ti", "quadrupole_coupling_size_MHz": 13.4, "highest_NQR_line_MHz": 2.81}, "Ru": {"Vzz_1e21_V_per_m2": -2.92, "asymmetry": 0.0, "isotope": "101Ru", "quadrupole_coupling_size_MHz": 32.5, "highest_NQR_line_MHz": 9.75}, "Cu": {"Vzz_1e21_V_per_m2": -0.61, "asymmetry": 0.0, "Vzz_axis": "along c", "isotope": "63Cu", "quadrupole_coupling_size_MHz": 3.26, "highest_NQR_line_MHz": 1.63}}}, "structure": {"cell": {"a": 4.322, "c": 3.07}, "sites": [["Ti", "2e", 0, 0.5, 0.5], ["Ru", "1a", 0, 0, 0], ["Cu", "1c", 0.5, 0.5, 0]], "relaxed_in": "r²SCAN", "starting_structure": "a calculated one from the Alexandria database"}, "ground_state": {"method": "r²SCAN", "program": "dft", "energy_above_hull_meV_per_atom": 78, "magnetic_order": "none"}, "notes_on_the_results": {"notes": ["By Löwdin's projections, Cu's d orbitals hold 9.65 electrons, and dxy + dx²−y² − (dxz + dyz)/2 − dz² is −0.01, with z along the axis of Vzz. These counts move charge from anions to cations, so they compare only between sites with like neighbours, and to about 0.03 electron. A positive imbalance makes Vzz more positive, but uneven p orbitals, which aren't counted, often outweigh it.", "At Ti and Ru, a coarser mesh of k-points may change the gradient by up to a quarter, or by 0.04 × 10²¹ V/m² where it is small."]}, "run_times": {"this_property": ["r²SCAN single point with electric field gradients (4 atoms, 16,848 k-points): 29 s on 16 vCPUs (Intel Xeon).", "r²SCAN single point with electric field gradients (4 atoms, 6,800 k-points): 39 s on 4 vCPUs (Intel Xeon).", "r²SCAN single point (4 atoms, 3,630 k-points): 20 s on 4 vCPUs (Intel Xeon).", "Together these used 12 vCPU-minutes."]}}